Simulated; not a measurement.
{"title": "Oxidant's insertion, on α-cristobalite SiO₂(101) with 4.9 single silanols per nm²: first SnMe₄ binds at O–H and loses Me as CH₄; and in this step O₃ enters the grafted atom's bond to Me", "sort": "oxidant's insertion", "process": "Steps of this sort occur in a co-reactant's half-cycle of atomic layer deposition. These molecules and this surface are one of many combinations that were calculated for comparison, and need not be a working process.", "equation": "O–SnMe₃* + O₃ → O–SnMe₂(OOOMe)*", "notation": "A star marks what is bound to the surface. The atoms before a grafted atom count the surface's hydrogens that its ligands have taken, and it may be bonded to more. Me is methyl.", "surface": "α-cristobalite SiO₂(101) with 4.9 single silanols per nm², carrying the product of O–H* + SnMe₄ → O–SnMe₃* + CH₄. Its Sn atom is bonded to one O of the face's own", "molecules": ["SnMe₄, tetramethyltin", "O₃, ozone"], "series": [{"series": "on α-cristobalite SiO₂(101) with 4.9 single silanols per nm²: first MMe₄ binds at O–H and loses Me as CH₄; and in this step O₃ enters the grafted atom's bond to Me", "what_changes": "the central atom M", "here": "Sn"}], "method": {"slab": "The slab was cut from the bulk crystal, with two sheets of tetrahedra. Its lowest layers are held at the bulk's places, and their cut bonds are capped with H. Its top was annealed with the learned potential PET-MAD-S 1.6, and r²SCAN+rVV10 then chose among several forms. The cell has r²SCAN+rVV10's own lattice constants. For this record DFT relaxed all but the 40 held atoms of the slab's 124 (SnSi₃₂C₃H₂₄O₆₄), in a periodic cell of 12.86 by 12.86 Å at 99° (1.63 nm²) that is 25 Å high.", "dft": "Plane-wave PAW DFT in our DFT code, with a cutoff of 540 eV (around which the plane waves fade out), the Γ point alone, Gaussian smearing of 0.01 eV and a dipole correction. Each gas is one molecule in a box, at the same cutoff. Structures were converged on r²SCAN+rVV10's own forces, to 0.03 eV/Å unless a doubt says otherwise, by our optimiser, in which a learned potential only chooses the next point. Each energy is then a single point with a search for lower electronic states, magnetic ones included. The values in HSE06-D3(BJ), rev-vdW-DF2 and RPBE are such single points on r²SCAN+rVV10's structures, and not those methods' own minima or saddles. RPBE has no dispersion term, so can put a state that dispersion binds, as it does a large adsorbed molecule, far too high.", "search": "Paths were searched with the potential PET-MAD (PET-MAD-S 1.6, learned from r²SCAN without spin), with D3(BJ) added. From 3 choices of reacting atoms it relaxed 275 poses with the bonds half made, tried to climb from 33 of them to saddles, and drove the bonds from 20 other starts, and found 12 paths, repeats included. A second learned potential made 168 further searches for saddles and relaxed 200 poses of the adsorbed gas. The path that is given began as the second potential's proposal. 4 of the lowest paths were then tried in DFT. Each saddle has a negative curvature in DFT, and was followed down on both sides. A lower path, or another reaction altogether, may exist. Any barrier between the gas and the path's start wasn't searched for in DFT.", "clusters": "A value “on a cluster” is the slab's in HSE06-D3(BJ), plus the named method's less HSE06-D3(BJ)'s on C3H10O4Sn, which is cut from each structure around the reacting atoms, with H on its 1 cut bonds. A gas is its own cluster. Those runs are our DFT code's, all-electron and scalar-relativistic, with the functionals in x2c-TZVPPall with added diffuse functions, and with no counterpoise correction. CCSD(T) is on restricted Hartree–Fock orbitals, with a frozen core and frozen natural orbitals, in x2c-TZVPPall, and MP2 adds the step to x2c-QZVPPall with diffuse functions, without extrapolating. Whatever the cluster leaves out, such as most of a molecule's binding by dispersion, stays the hybrid's.", "zero_point_terms": "They are harmonic, from the vibrations of 17 atoms at and around the reacting bonds, with all the others held. Each is for r²SCAN+rVV10's own states, and needn't suit a method whose value is between others."}, "known_errors": ["This sort of step hasn't been checked against measurements. Where 17 of our saddles' energies from the gas were set against experiments, mostly for small molecules on silicon and metals, r²SCAN+rVV10 was off by 0.38 eV on average (70% of their mean size), and too low in 16. On the same structures the error was 0.30 eV (55%) in rev-vdW-DF2, 0.28 eV (51%) in RPBE.", "In 97 random steps of this kind, searched with one potential, a second search with twice the tries found a path more than 0.1 eV lower, or one with no barrier, in 16, where barriers averaged 0.9 eV. Three slower ones hadn't ended, and neither search can find a mechanism that wasn't among its routes.", "On our structures, mostly of non-metals, VASP's single points repeated 133 of r²SCAN+rVV10's barriers to 0.008 eV on average (1% of their mean size), and 159 reaction energies to 0.012 eV (1%). A finer k-mesh moved such values by under 0.01 eV on average (under 1%), and by 0.17 eV at most.", "Energies are electronic ones, extrapolated to no smearing, with no zero-point, thermal or entropy terms and no spin–orbit coupling. They hold for this slab and coverage, and the slab's size wasn't varied for this case."], "doubts": ["Ozone is partly a diradical, which one determinant describes poorly, so its barriers are less sure than the others'.", "Some of these results are doubtful; see the notes after them."], "reacting_bonds": {"site_and_mechanism": "with an end oxygen going to each atom", "bonds_to_form": ["Sn112–O125", "C113–O127"], "bonds_to_break": ["Sn112–C113"]}, "outcome": "Two saddles were found on the path.", "values": [{"quantity": "barrier", "definition": "The energy of saddle 2 less that of intermediate 1. It's the path's largest rise from a minimum to a later saddle. In HSE06-D3(BJ), rev-vdW-DF2 and RPBE, another of the path's saddles or minima gives a larger value, which is the one given.", "eV": {"r²SCAN+rVV10": 0.3, "CCSD(T) on a cluster": null, "HSE06-D3(BJ)": 0.52, "rev-vdW-DF2": 0.27, "RPBE": 0.48, "ωB97M-V on a cluster": null}, "agreement": "The slab's 3 methods with dispersion span 0.25 eV, or 83% of r²SCAN+rVV10's value.", "zero_point_term_to_add_eV": {"r²SCAN+rVV10": 0.0}}, {"quantity": "saddle's energy from the gas", "definition": "The energy of saddle 1 less that of the reactants apart. It's negative where the saddle lies below the gas's level. In rev-vdW-DF2 and RPBE, another of the path's saddles or minima gives a larger value, which is the one given.", "eV": {"r²SCAN+rVV10": -0.16, "CCSD(T) on a cluster": null, "HSE06-D3(BJ)": 0.29, "rev-vdW-DF2": 0.01, "RPBE": 0.61, "ωB97M-V on a cluster": null}, "agreement": "The slab's 3 methods with dispersion disagree on the sign, and span 0.45 eV, or 281% of r²SCAN+rVV10's value. RPBE, without dispersion, has the opposite sign to r²SCAN+rVV10.", "zero_point_term_to_add_eV": {"r²SCAN+rVV10": 0.01}}, {"quantity": "reverse barrier", "definition": "The energy of saddle 1 less that of the path's end. It's the largest such rise on the way back from the path's end. In rev-vdW-DF2 and RPBE, another of the path's saddles or minima gives a larger value, which is the one given.", "eV": {"r²SCAN+rVV10": 2.7, "CCSD(T) on a cluster": null, "HSE06-D3(BJ)": 3.05, "rev-vdW-DF2": 2.56, "RPBE": 2.56, "ωB97M-V on a cluster": null}, "agreement": "The slab's 3 methods with dispersion span 0.49 eV, or 18% of r²SCAN+rVV10's value.", "zero_point_term_to_add_eV": {"r²SCAN+rVV10": -0.15}}, {"quantity": "largest rise", "definition": "Each method's own largest rise from one state to a later one, between the reactants and the products, among the states that it calculated. In r²SCAN+rVV10 it's from intermediate 1 to saddle 2.", "eV": {"r²SCAN+rVV10": 0.3, "CCSD(T) on a cluster": null, "HSE06-D3(BJ)": 0.52, "rev-vdW-DF2": 0.27, "RPBE": 0.61, "ωB97M-V on a cluster": null}, "agreement": "The slab's 3 methods with dispersion span 0.25 eV, or 83% of r²SCAN+rVV10's value.", "zero_point_term_to_add_eV": {"r²SCAN+rVV10": 0.0}}, {"quantity": "adsorption energy, with the surface already a radical", "definition": "The energy of intermediate 1 less that of the reactants apart. In that state the surface already has unpaired spins, so the gas isn't merely adsorbed. Only places near the reacting sites were searched.", "eV": {"r²SCAN+rVV10": -0.66, "CCSD(T) on a cluster": null, "HSE06-D3(BJ)": -0.29, "rev-vdW-DF2": -0.17, "RPBE": 0.38, "ωB97M-V on a cluster": null}, "agreement": "The slab's 3 methods with dispersion agree on the sign, and span 0.49 eV, or 74% of r²SCAN+rVV10's value. RPBE, without dispersion, has the opposite sign to r²SCAN+rVV10.", "zero_point_term_to_add_eV": {"r²SCAN+rVV10": -0.01}}, {"quantity": "reaction energy", "definition": "The energy of the path's end less that of the reactants apart. It's negative where the step releases energy. The product is the minimum in which this path ends, and may not be the lowest.", "eV": {"r²SCAN+rVV10": -2.85, "CCSD(T) on a cluster": null, "HSE06-D3(BJ)": -2.75, "rev-vdW-DF2": -2.55, "RPBE": -1.94, "ωB97M-V on a cluster": null}, "agreement": "The slab's 3 methods with dispersion agree on the sign, and span 0.30 eV, or 11% of r²SCAN+rVV10's value. RPBE, without dispersion, has the same sign as r²SCAN+rVV10.", "zero_point_term_to_add_eV": {"r²SCAN+rVV10": 0.17}}, {"quantity": "reaction energy to the lowest product found", "definition": "The same equation's energy, to the lowest product of a separate search over sites and conformers, which a learned potential proposed and DFT relaxed. No path to that product was calculated. This case's series take this value. Its route or site, before it relaxed: with an end oxygen going to each atom. In it Sn112 is bonded to O98, O125, C113 and C117; C121 is bonded to H123, H124, H122 and O127; O125 is bonded to O126 and Sn112; O127 is bonded to C121 and O126.", "eV": {"r²SCAN+rVV10": -2.91, "HSE06-D3(BJ)": -2.83, "rev-vdW-DF2": -2.64, "RPBE": -2.0}, "agreement": "The slab's 3 methods with dispersion agree on the sign, and span 0.27 eV, or 9% of r²SCAN+rVV10's value. RPBE, without dispersion, has the same sign as r²SCAN+rVV10."}], "rate_constants": {"about": "log₁₀ of rates in s⁻¹ over one saddle at one site, by harmonic transition-state theory. Each takes its method's energies, and r²SCAN+rVV10's quantum vibrations of the atoms that the zero-point terms cover, with those under 50 cm⁻¹ raised to that. The spread is that of the methods with dispersion. It isn't the whole error, since tunnelling, other paths, anharmonic motion and the other atoms' entropy are left out. None is given where a barrier is too low for the theory, or from a molecule that the method binds by under 3kT. They haven't been checked against measurements, and aren't rates of growth or etching.", "tables": [{"of": "From the gas over saddle 1. It's for a free site and an ideal gas at 1 Torr, and holds while adsorbed molecules mostly desorb again. None is given where they would mostly fill the site. In rev-vdW-DF2 and RPBE another saddle or minimum gives a larger rise, so there the step is probably slower.", "rates": [{"celsius": 100, "log10_per_second": {"r²SCAN+rVV10": 3.5, "HSE06-D3(BJ)": -2.6, "rev-vdW-DF2": 2.7, "RPBE": -4.1}, "spread_in_decades": 6.1}, {"celsius": 200, "log10_per_second": {"r²SCAN+rVV10": 3.2, "HSE06-D3(BJ)": -1.6, "rev-vdW-DF2": 2.6, "RPBE": -2.7}, "spread_in_decades": 4.8}, {"celsius": 300, "log10_per_second": {"r²SCAN+rVV10": 3.1, "HSE06-D3(BJ)": -0.9, "rev-vdW-DF2": 2.6, "RPBE": -1.8}, "spread_in_decades": 4.0}, {"celsius": 400, "log10_per_second": {"r²SCAN+rVV10": 3.0, "HSE06-D3(BJ)": -0.4, "rev-vdW-DF2": 2.6, "RPBE": -1.2}, "spread_in_decades": 3.4}]}, {"of": "From intermediate 1 over saddle 2. The molecule can desorb instead, so this doesn't rank gases by how readily they react. In HSE06-D3(BJ), rev-vdW-DF2 and RPBE another saddle or minimum gives a larger rise, so there the step is probably slower.", "rates": [{"celsius": 100, "log10_per_second": {"r²SCAN+rVV10": 8.2, "HSE06-D3(BJ)": 7.2, "rev-vdW-DF2": 9.9, "RPBE": null}, "spread_in_decades": 2.7}, {"celsius": 200, "log10_per_second": {"r²SCAN+rVV10": 9.1, "HSE06-D3(BJ)": 8.3, "rev-vdW-DF2": 10.4, "RPBE": null}, "spread_in_decades": 2.1}, {"celsius": 300, "log10_per_second": {"r²SCAN+rVV10": 9.7, "HSE06-D3(BJ)": 9.0, "rev-vdW-DF2": 10.8, "RPBE": null}, "spread_in_decades": 1.8}, {"celsius": 400, "log10_per_second": {"r²SCAN+rVV10": 10.0, "HSE06-D3(BJ)": 9.5, "rev-vdW-DF2": null, "RPBE": null}}]}, {"of": "Backwards from the path's end over saddle 1. In rev-vdW-DF2 and RPBE another saddle or minimum gives a larger rise, so there the step is probably slower.", "rates": [{"celsius": 100, "log10_per_second": {"r²SCAN+rVV10": -20.7, "HSE06-D3(BJ)": -25.4, "rev-vdW-DF2": -17.4, "RPBE": -16.0}, "spread_in_decades": 8.0}, {"celsius": 200, "log10_per_second": {"r²SCAN+rVV10": -13.3, "HSE06-D3(BJ)": -17.0, "rev-vdW-DF2": -10.7, "RPBE": -9.5}, "spread_in_decades": 6.3}, {"celsius": 300, "log10_per_second": {"r²SCAN+rVV10": -8.4, "HSE06-D3(BJ)": -11.5, "rev-vdW-DF2": -6.2, "RPBE": -5.3}, "spread_in_decades": 5.3}, {"celsius": 400, "log10_per_second": {"r²SCAN+rVV10": -5.0, "HSE06-D3(BJ)": -7.6, "rev-vdW-DF2": -3.1, "RPBE": -2.3}, "spread_in_decades": 4.5}]}]}, "notes": ["Where two minima follow each other on the path, the saddle between them wasn't located. They can differ in conformation or in bonding.", "DFT's first path began with a bond already parted or formed, and the way there raised its top to -0.16 eV from the reactants apart in r²SCAN+rVV10. It then tried the proposed paths that start whole and whose saddles lay below that. That gave a path whose saddles and end reach -0.19 eV, and whose last energy, with any further reactions, is -2.66 eV. It was less sound or not clearly better, so this record gives the first. The first's last energy is -2.85 eV.", "CCSD(T) on a cluster gave no energy for the arriving gas, saddle 1, intermediate 1, saddle 2 and the adsorbed complex. A closed shell or a doublet on the cluster can't stand for the slab's spin.", "rev-vdW-DF2's values are less sure, since the program warned of saddle 2 (unconfirmed state).", "RPBE's values are less sure, since the program warned of intermediate 1 and saddle 2 (changed order, unconfirmed state).", "ωB97M-V on a cluster gave no energy for the arriving gas, saddle 1, intermediate 1, saddle 2 and the adsorbed complex. A closed shell or a doublet on the cluster can't stand for the slab's spin."], "states": {"about": "All of these are r²SCAN+rVV10's, unless a key names another method. An atom's number is its place in the cell, and a bonded neighbour is any atom within about 1.3 times the sum of the covalent radii, which at a saddle can be a mere contact. Energies count from the surface before the step, with any arriving gas far away. An imaginary wavenumber is from DFT's curvature along a direction that the optimiser's model gave, so its size is a lower limit. Atoms' moments are Hirshfeld's. A slab's gap and edges are those of the whole thin slab at its k-points, surface states and underside included, so they aren't the material's own. Where a molecule has no bound empty level, its LUMO is a state of its box. The dipole is the whole cell's, and is positive where its positive end is on top.", "in_order": [{"state": "the surface before the step", "is": "a minimum", "lengths_Å": {"Sn112–C113": 2.14}, "bonded_neighbours_Å": {"Sn112": "O98 2.03, C121 2.14, C113 2.14, C117 2.14", "C113": "H115 1.09, H116 1.09, H114 1.09, Sn112 2.14"}, "bader_charges_e": {"Sn112": 1.79, "C113": -0.41}, "gap_eV": {"r²SCAN+rVV10": 5.77, "HSE06-D3(BJ)": 6.51}, "band_edges_from_the_vacuum_eV": {"r²SCAN+rVV10": {"highest_filled": -6.99, "lowest_empty": -1.22}, "HSE06-D3(BJ)": {"highest_filled": -7.58, "lowest_empty": -1.07}}, "dipole_e_Å": 0.33}, {"state": "the arriving gas", "is": "a molecule of O₃", "bonded_neighbours_Å": {"O125": "O126 1.27", "O127": "O126 1.27"}, "bader_charges_e": {"O125": -0.1, "O127": -0.1}, "moments_muB": {"molecule": 0.0, "O125": 0.34, "O127": -0.34}, "homo_lumo_gap_eV": {"r²SCAN+rVV10": 2.37, "HSE06-D3(BJ)": 4.42}}, {"state": "the adsorbed complex", "is": "a minimum off the path, the lowest that was found with the gas whole, which may lie at another site", "energy_eV": -0.35, "lengths_Å": {"O127–H109": 2.0, "O127–Sn112": 3.54}, "bonded_neighbours_Å": {"H109": "O106 0.97", "Sn112": "O98 2.02, C113 2.14, C121 2.14, C117 2.14", "O127": "O126 1.27"}, "bader_charges_e": {"H109": 0.63, "Sn112": 1.8, "O127": -0.17, "sum over the atoms from the gas": -0.01}, "moments_muB": {"cell": 0.0, "O127": -0.25, "O125": 0.25}, "gap_eV": {"r²SCAN+rVV10": 0.84, "HSE06-D3(BJ)": 2.38}, "dipole_e_Å": 0.44}, {"state": "the path's start", "is": "a minimum", "energy_eV": -0.18, "lengths_Å": {"Sn112–O125": 3.12, "C113–O127": 3.16, "Sn112–C113": 2.14}}, {"state": "saddle 1", "is": "a saddle", "energy_eV": -0.16, "lengths_Å": {"Sn112–O125": 2.71, "C113–O127": 3.14, "Sn112–C113": 2.14}, "angles_deg": {"C113–Sn112–O125": 79, "Sn112–C113–O127": 67}, "imaginary_wavenumber_per_cm": 60, "bonded_neighbours_Å": {"Sn112": "O98 2.01, C113 2.14, C121 2.16, C117 2.20", "C113": "H115 1.09, H116 1.09, H114 1.09, Sn112 2.14", "O125": "O126 1.31", "O127": "O126 1.27"}, "bader_charges_e": {"Sn112": 1.81, "C113": -0.37, "O125": -0.31, "O127": -0.18, "sum over the atoms from the gas": -0.32}, "moments_muB": {"cell": 0.0, "O127": -0.18, "C117": 0.13, "O126": -0.13}, "gap_eV": {"r²SCAN+rVV10": 0.58, "HSE06-D3(BJ)": 1.08}, "dipole_e_Å": 0.39}, {"state": "intermediate 1", "is": "a minimum", "energy_eV": -0.66, "lengths_Å": {"Sn112–O125": 2.16, "C113–O127": 3.15, "Sn112–C113": 2.13}, "bonded_neighbours_Å": {"Sn112": "O98 2.01, O125 2.16, O127 2.50, C121 2.12, C113 2.13", "C113": "H116 1.09, H114 1.09, H115 1.09, Sn112 2.13", "O125": "O126 1.41, Sn112 2.16", "O127": "O126 1.29, Sn112 2.50"}, "bader_charges_e": {"Sn112": 1.95, "C113": -0.38, "O125": -0.55, "O127": -0.29, "sum over the atoms from the gas": -0.74}, "moments_muB": {"cell": -2.0, "C117": -0.69, "O127": -0.43, "O126": -0.4, "O125": -0.15}, "gap_eV": {"r²SCAN+rVV10": 2.01, "HSE06-D3(BJ)": 3.14}, "dipole_e_Å": 0.32, "other_bonds_since_the_reactants": "Sn112–O127 formed, and Sn112–C117 parted"}, {"state": "saddle 2", "is": "a saddle", "energy_eV": -0.35, "lengths_Å": {"Sn112–O125": 2.24, "C113–O127": 2.92, "Sn112–C113": 2.4}, "angles_deg": {"C113–Sn112–O125": 81, "Sn112–C113–O127": 51}, "imaginary_wavenumber_per_cm": 145, "bonded_neighbours_Å": {"Sn112": "O98 2.01, O125 2.24, O127 2.34, C121 2.13, C117 2.23, C113 2.40", "C113": "H116 1.08, H115 1.08, H114 1.08, Sn112 2.40", "O125": "O126 1.37, Sn112 2.24", "O127": "O126 1.32, Sn112 2.34"}, "bader_charges_e": {"Sn112": 1.95, "C113": -0.23, "O125": -0.46, "O127": -0.36, "sum over the atoms from the gas": -0.72}, "moments_muB": {"cell": -2.0, "C113": -0.44, "O126": -0.4, "O127": -0.37, "O125": -0.27}, "gap_eV": {"r²SCAN+rVV10": 1.47, "HSE06-D3(BJ)": 2.24}, "dipole_e_Å": 0.26}, {"state": "intermediate 2", "is": "a minimum", "energy_eV": -0.52, "lengths_Å": {"Sn112–O125": 2.17, "C113–O127": 3.12, "Sn112–C113": 3.46}, "other_bonds_since_the_reactants": "Sn112–O127 formed"}, {"state": "the path's end", "is": "a minimum", "energy_eV": -2.85, "lengths_Å": {"Sn112–O125": 2.08, "C113–O127": 1.43, "Sn112–C113": 3.73}, "bonded_neighbours_Å": {"Sn112": "O98 1.97, O125 2.08, C121 2.12, C117 2.12", "C113": "H115 1.09, H116 1.09, H114 1.09, O127 1.43", "O125": "O126 1.45, Sn112 2.08", "O127": "C113 1.43, O126 1.44"}, "bader_charges_e": {"Sn112": 1.98, "C113": 0.49, "O125": -0.65, "O127": -0.58, "sum over the atoms from the gas": -1.31}, "gap_eV": {"r²SCAN+rVV10": 5.07, "HSE06-D3(BJ)": 6.55}, "dipole_e_Å": 0.54}]}, "structures": {"about": "Positions in Å of the reacting groups and the atoms that hold them, with the vacuum along +z. The slab is periodic in its plane, so two bonded atoms may be printed a cell apart. The minima and saddles are r²SCAN+rVV10's.", "the path's start": "O98 1.24 11.38 13.81; Sn112 1.05 10.52 15.63; C113 -0.86 9.56 15.59; H114 -0.82 8.78 14.82; H115 -1.64 10.28 15.35; H116 -1.06 9.10 16.56; C117 2.50 8.93 15.74; C121 1.82 12.15 16.81; O125 -1.14 12.74 15.62; O126 -1.22 12.97 16.88; O127 -1.15 11.96 17.63", "saddle 1": "O98 1.20 11.41 13.78; Sn112 0.91 10.65 15.62; C113 -0.88 9.47 15.53; H114 -0.76 8.75 14.72; H115 -1.71 10.14 15.33; H116 -1.01 8.97 16.48; C117 2.44 9.08 15.77; C121 1.85 12.21 16.77; O125 -0.99 12.59 15.55; O126 -1.14 12.86 16.82; O127 -1.07 11.84 17.58", "saddle 2": "O98 1.20 11.45 13.75; Sn112 0.92 10.93 15.68; C113 -0.75 9.27 15.21; H114 -0.36 8.81 14.31; H115 -1.62 9.90 15.08; H116 -0.74 8.64 16.09; C117 2.12 9.07 15.99; C121 2.15 12.41 16.60; O125 -0.86 12.28 15.52; O126 -1.38 12.04 16.76; O127 -0.63 11.17 17.42", "the path's end": "O98 1.33 11.30 13.79; Sn112 0.51 11.14 15.57; C113 -2.96 11.98 16.64; H114 -2.94 11.91 15.55; H115 -3.54 12.84 16.96; H116 -3.37 11.06 17.06; C117 -0.69 9.39 15.49; C121 2.01 11.72 16.93; O125 -0.59 12.89 15.30; O126 -1.00 13.24 16.64; O127 -1.63 12.06 17.17"}, "notes_on_the_results": {"doubts": ["In intermediate 1 the surface's own atoms have moments of 1.0 μB in all, where they had almost none. So an electron has already passed, or a bond has opened, and any value that counts from that state isn't from the unreacted gas.", "The total spin changes between saddle 1 and intermediate 1. The crossing between the spin states wasn't calculated, and may lie higher or slow the step.", "The total spin changes between saddle 2 and intermediate 2. The crossing between the spin states wasn't calculated, and may lie higher or slow the step.", "The single point of saddle 2 has a force of 0.22 eV/Å, where the run that made its structure had 0.03.", "The program warned of the electronic state or energy of saddle 2 (changed order)."]}, "run_times": ["search for the lowest product with the learned potential PET-MAD and D3(BJ), 2 runs (127 to 129 atoms): 415 to 549 s each on 16 vCPUs (Intel Xeon).", "first guesses at the step's saddles with the learned potential PET-MAD and D3(BJ), 2 runs (127 to 129 atoms): 431 to 657 s each on 16 vCPUs (AMD EPYC, Intel Xeon).", "relaxations with a learned potential, and not DFT, 3 runs (124 to 127 atoms): 20 to 59 s each on one shared H100.", "checks of the proposed structures with the learned potential PET-MAD and D3(BJ), 3 runs (127 to 129 atoms): 42 to 317 s each on 8 vCPUs (AMD EPYC, Intel Xeon).", "r²SCAN+rVV10 relaxation in our DFT code, with the learned potential PET-MAD choosing the steps, 18 runs (112 to 127 atoms): 32 to 953 s each on 16 vCPUs (AMD EPYC, Intel Xeon).", "r²SCAN+rVV10 single point in our DFT code, with a search for lower electronic states, 29 runs (112 to 127 atoms): 43 to 925 s each on 16 vCPUs (AMD EPYC, AMD EPYC 9755, Intel Xeon, Intel Xeon 6975P-C, Intel Xeon Platinum 8488C).", "r²SCAN+rVV10 relaxation of a molecule in our DFT code, with the learned potential PET-MAD choosing the steps, 3 runs (3 to 17 atoms): 18 to 55 s each on 8 vCPUs (AMD EPYC).", "r²SCAN+rVV10 single point of a molecule in our DFT code, with a search for lower electronic states, 3 runs (3 to 17 atoms): 26 to 55 s each on 8 vCPUs (AMD EPYC).", "search for the step's paths with the learned potential PET-MAD and D3(BJ) (127 atoms): 6,886 s on 16 vCPUs (AMD EPYC).", "searches for saddles and their ends with a learned potential, and not DFT, 3 runs (127 atoms): 49 to 404 s each on one shared H100.", "turning groups about their bonds, with no energies: 4 s on 4 vCPUs (Intel Xeon).", "r²SCAN+rVV10 search for saddles and their ends in our DFT code, with the learned potential PET-MAD choosing the steps, 6 runs (127 atoms): 1,863 to 22,740 s each on 16 vCPUs (AMD EPYC, Intel Xeon).", "rev-vdW-DF2 single point in our DFT code, with a search for lower electronic states, 2 runs (124 to 127 atoms): 68 to 80 s each on 16 vCPUs (AMD EPYC, Intel Xeon).", "RPBE single point in our DFT code, with a search for lower electronic states, 2 runs (124 to 127 atoms): 39 to 43 s each on 16 vCPUs (AMD EPYC, Intel Xeon).", "HSE06-D3(BJ) single point in our DFT code, with a search for lower electronic states, 2 runs (124 to 127 atoms): 17 to 19 s each on one H100.", "ωB97M-V single point in our DFT code, with a search for lower electronic states (127 atoms): 37 s on one H100.", "rev-vdW-DF2 single point of a molecule in our DFT code, with a search for lower electronic states (3 atoms): 19 s on 8 vCPUs (AMD EPYC).", "RPBE single point of a molecule in our DFT code, with a search for lower electronic states (3 atoms): 10 s on 8 vCPUs (AMD EPYC).", "HSE06-D3(BJ) single point of a molecule in our DFT code, with a search for lower electronic states (3 atoms): 12 s on 8 vCPUs (AMD EPYC).", "rev-vdW-DF2 single points on 5 structures in our DFT code, with a search for lower electronic states, 2 runs (127 atoms): 420 to 648 s each on 16 vCPUs (AMD EPYC).", "RPBE single points on 5 structures in our DFT code, with a search for lower electronic states, 2 runs (127 atoms): 672 to 1,145 s each on 16 vCPUs (AMD EPYC, Intel Xeon).", "HSE06-D3(BJ) single points on 5 structures in our DFT code, with a search for lower electronic states, 2 runs (127 atoms): 83 to 96 s each on one H100.", "r²SCAN+rVV10 force constants by finite differences in our DFT code, 10 runs (124 to 127 atoms): 866 to 13,570 s each on 16 vCPUs (AMD EPYC, AMD EPYC 9755, Intel Xeon).", "r²SCAN+rVV10 force constants by finite differences in our DFT code (3 atoms): 103 s on 8 vCPUs (AMD EPYC).", "single points of a molecule or a capped cluster in HSE06-D3(BJ), ωB97M-V, r²SCAN+rVV10, in a triple-zeta basis, in our DFT code, 2 runs (15 to 18 atoms): 12 to 17 s each on 8 vCPUs (Intel Xeon).", "CCSD(T) of a molecule or a capped cluster in a triple-zeta basis, with MP2 in a quadruple-zeta one, in our DFT code (15 atoms): 50 s on 8 vCPUs (Intel Xeon).", "CCSD(T) of a molecule or a capped cluster in a triple-zeta basis, with MP2 in a quadruple-zeta one, in our DFT code (18 atoms): 97 s on 16 vCPUs (AMD EPYC 9755)."]}